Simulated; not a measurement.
{"formula": "Cu3VS4", "space_group": "P-43m", "property": "the electronic and static permittivities, Born charges and optical vibrations at Γ", "method": {"name": "the dielectric response, starting from the crystal as relaxed in PBE+U (U = 2.4 eV on V)", "program": "our DFT code", "run_in": "PBE+U", "as_run": ["Our DFT code calculated the response to a field and the vibrations at Γ by perturbation theory in PBE+U, for the relaxed crystal."], "by_quantity": ["birefringence: PBE+U, of the electrons alone, at long wavelengths; in size", "refractive index: PBE+U, of the electrons alone, at long wavelengths"], "in_general": "Perturbation theory gives the electronic permittivity and, except in most magnets, the Born charges. Where it can't take the ground state's functional, another stands in. Harmonic vibrations give the ions' part. Against measurements, r²SCAN's electronic permittivity was typically 5% off (HSE06's 2%), at worst 31% high or 66% low, and the top frequency 3%. Across 120 crystals, r²SCAN's static permittivity was typically 4% off below 20, and 21% above. Our DFT code gives the electrons' response and force constants. A repeat uses VASP. Our own scripts take slopes where runs give only forces or Berry phases, impose symmetry and sum rules, find the modes, and apply Gonze and Lee's formulas.", "caveats": ["In our tests r²SCAN's ε∞ was 7% above measurement in GaAs, but 29% in Cu₂O, whose band edge has d states."]}, "notes": ["Our DFT code calculated the response to a field and the vibrations at Γ by perturbation theory in PBE+U, for the relaxed crystal."], "caution": "Some of these results are doubtful; see the notes after them.", "values": {"electronic_permittivity": 7.06, "static_permittivity": 7.4, "refractive_index": 2.658, "birefringence": 0, "lowest_optical_vibration_at_Γ_in_cm⁻¹": 89, "highest_vibration_at_Γ_without_the_longitudinal_shift_in_cm⁻¹": 436, "highest_vibration_at_Γ_with_the_longitudinal_shift_in_cm⁻¹": 444}, "structure": {"cell": {"a": 5.445}, "sites": [["Cu", "3c", 0, 0.5, 0.5], ["V", "1b", 0.5, 0.5, 0.5], ["S", "4e", 0.265, 0.265, 0.265]], "relaxed_in": "PBE+U (U = 2.4 eV on V)", "starting_structure": "a measured one from the Crystallography Open Database"}, "notes_on_the_results": {"notes": ["Electronic permittivity ε∞, with the ions held: 7.06. Well below the gap and above the vibrations, the mean gives a refractive index of 2.658. In PBE+U, whose gaps are usually too narrow, the least direct gap is only 1.43 eV, so the index and the figures that follow from it may be too large. In our tests r²SCAN's ε∞ was 7% above measurement in GaAs, but 29% in Cu₂O, whose band edge has d states.", "Born charges in e, as means over directions: Cu +0.17 (principal values −0.09, +0.30 and +0.30), V +1.56, S −0.52 (principal values −1.77, +0.11 and +0.11).", "Static permittivity, with the ions free and the cell held: 7.44. Of the 0.37 that the ions add to the mean, 0.26 comes from the vibration at 436 cm⁻¹ (kinetic energy 50% V and 48% S), 0.08 from that at 202 cm⁻¹ (42% Cu, 32% S and 26% V) and 0.03 from that at 277 cm⁻¹ (83% S and 14% Cu). The polar vibrations' mean frequency, weighted by what each adds and taken over inverse squares, is 318 cm⁻¹.", "Optical vibrations at Γ, without the longitudinal shift, in cm⁻¹: 89 (×3), 150* (×3), 202* (×3), 252 (×3), 277* (×3), 295 (×2), 384, 436* (×3). Those marked * are infrared-active. The lowest one's kinetic energy is 86% Cu and 14% S, and the highest one's 50% V and 48% S. With the field that a long polar wave brings, the highest frequency in any direction is 444 cm⁻¹."], "on_the_method": {"caveats": ["In PBE+U, whose gaps are usually too narrow, the least direct gap is only 1.43 eV, so the index and the figures that follow from it may be too large."]}}, "run_times": {"this_calculation": ["Our DFT code, PBE+U DFPT Γ-point phonons, permittivity and Born charges with their ground state (8 atoms, 128 k-points, 128-point k-mesh for the field's response in a reduced basis, 432-point k-mesh for the sum of the electric susceptibility): 99 s on 4 vCPUs (AMD EPYC)."]}}